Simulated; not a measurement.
{"formula": "HfNb3O6", "space_group": "R-3", "property": "band gap under pressure", "method": {"name": "r²SCAN, from cells of slightly less and more volume with the shape and atoms relaxed, at 0 K", "program": "dft", "known_error": "In our tests of r²SCAN on nine mostly stiff crystals without moments, the gap's dE/d ln V was on average 1.0 eV from the measured one and its dE/dP 7 meV per GPa, though a soft crystal's error per GPa can be many times that."}, "notes": ["The slopes leave out spin–orbit coupling, which can change them.", "The remaining notes are on the crystal's structure and ground state.", "The gap in r²SCAN is typically 20 to 30% too narrow, by our tests."], "caution": "Some of these results are doubtful; see the notes after them.", "structure": {"cell": {"a": 8.152, "c": 14.552}, "sites": [["Hf", "6c", 0, 0, 0.2246], ["Nb", "18f", 0.0212, 0.21, 0.4226], ["O", "18f", 0.0222, 0.204, 0.6726], ["O", "18f", 0.0818, 0.5044, 0.8305]], "relaxed_in": "r²SCAN", "starting_structure": "a guess, made by putting other elements into another crystal's structure, and relaxing or resizing it with learned potentials"}, "values": {"gap_slope_with_pressure_meV_per_GPa": -9.6, "gap_slope_with_log_volume_eV": 1.46, "least_direct_gap_slope_with_log_volume_eV": null, "hydrostatic_bulk_modulus_GPa": 152}, "ground_state": {"method": "r²SCAN", "program": "dft", "energy_above_hull_meV_per_atom": 0, "band_gap_eV": 1.27, "band_gap_with_spin_orbit_eV": 1.27, "magnetic_order": "none"}, "notes_on_the_results": {"notes": ["With 2% less and more volume (steps of 0.02 in ln V), and the shape and atoms relaxed, the pressure changes by +3.18 and −2.91 GPa, which is a bulk modulus of 152 GPa. Each 1% of volume changes a by 0.32% and c by 0.37%.", "The r²SCAN gap changes by −28 meV when squeezed and by +30 meV when stretched, so dE/d ln V is 1.46 eV and dE/dP is −9.6 meV per GPa.", "The least direct gap changes by −22 meV when squeezed and by +5 meV when stretched. Those make no single slope. The squeezed side alone gives a dE/d ln V of 1.11 eV and the stretched side 0.23, and neither counts as a result."]}, "run_times": {"this_property": ["r²SCAN relaxation in a fixed cell, 5 runs (20 atoms, 162 k-points): from 16 s (3 steps) to 62 s (8 steps) on 16 vCPUs, summing to 3.0 min.", "r²SCAN single point with band energies, 3 runs (20 atoms, 50 k-points, bands at 41 k-points): 7 to 10 s each on 16 vCPUs, summing to 26 s.", "Together these used 54 vCPU-minutes."]}}